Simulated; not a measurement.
{"formula": "LaZnGeF", "space_group": "P4/nmm", "property": "relaxed structure and formation energy", "method": {"name": "r²SCAN", "program": "dft", "known_error": "On compounds other than oxides and halides in our tests, it missed measured formation enthalpies by 0.06 eV per atom and volumes by 1.6% on average. Its competing phases and elements may have used any of our builds. Put on one zero, their energies agreed within 0.13 meV per atom in nine of ten, but about one magnetic run in fifty ended in another state."}, "notes": ["A learned potential took the relaxation's first steps, and DFT finished it. No distortion of lower symmetry was looked for, except any that an order of spins or orbitals brings, so the crystal may be unstable against one.", "The hull is built from a list of measured and predicted phases of these elements, in the same method. Most of those were relaxed by a learned potential and then loosely by DFT, which in a few left the potential's cell as it was.", "The states at the Fermi level are averaged over about 0.1 eV.", "The formation energy is relative to double hcp La, hcp Zn, diamond Ge and F₂ molecules.", "Our list of phases has no other structure of this formula, so none was compared."], "caution": "Some of these results are doubtful; see the notes after them.", "values": {"formation_energy_eV_per_atom": -1.937, "energy_above_hull_meV_per_atom": 0, "cohesive_energy_eV_per_atom": 4.48, "band_gap_eV": 0.0, "states_at_fermi_level_per_eV_per_atom": 0.07, "unenhanced_sommerfeld_coefficient_mJ_per_K2_per_mol_of_atoms": 0.17, "density_g_per_cm3": 6.69, "volume_Å3_per_atom": 18.36, "magnetic_order": "none", "dimensions_of_bonding": 3, "is_polar": false, "nearest_neighbours_Å": {"Zn–Ge": 2.58, "La–F": 2.59}, "neighbours": {"La": "4 F at 2.59 Å and 4 Ge at 3.14 Å", "Zn": "4 Ge at 2.58 Å and 4 Zn at 2.89 Å", "Ge": "4 Zn at 2.58 Å and 4 La at 3.14 Å", "F": "4 La at 2.59 Å [FLa₄ tetrahedron, angles 104 to 112°]"}, "shortest_distances_of_other_pairs_Å": {"La–Zn": 3.47}, "lowest_mixture_of_other_formulas": [{"formula": "La3Zn4Ge4", "space_group": "Immm", "share_of_atoms": 0.5, "formation_energy_eV_per_atom": -0.694, "structure_is_from": "OQMD"}, {"formula": "LaF3", "space_group": "P-3c1", "share_of_atoms": 0.333, "formation_energy_eV_per_atom": -4.508, "structure_is_from": "the Materials Project"}, {"formula": "La2Zn6Ge3", "space_group": "P-62m", "share_of_atoms": 0.083, "formation_energy_eV_per_atom": -0.513, "structure_is_from": "the Materials Project"}, {"formula": "La2Zn3Ge6", "space_group": "Cmcm", "share_of_atoms": 0.083, "formation_energy_eV_per_atom": -0.484, "structure_is_from": "the Materials Project"}], "energy_above_that_mixture_meV_per_atom": -4}, "structure": {"origin_choice": 2, "cell": {"a": 4.084, "c": 8.804}, "sites": [["La", "2c", 0.25, 0.25, 0.3193], ["Zn", "2a", 0.75, 0.25, 0], ["Ge", "2c", 0.25, 0.25, 0.8218], ["F", "2b", 0.75, 0.25, 0.5]], "relaxed_in": "r²SCAN", "before_relaxation": {"source": "a calculated one from the Alexandria database", "space_group": "P4/nmm", "origin_choice": 2, "cell": {"a": 4.119, "c": 8.809}, "sites": [["La", "2c", 0.25, 0.25, 0.3182], ["Zn", "2a", 0.75, 0.25, 0], ["Ge", "2c", 0.25, 0.25, 0.8185], ["F", "2b", 0.75, 0.25, 0.5]]}}, "notes_on_the_results": {"notes": ["Through its 4 F, La shares edges with 4 La, and corners with 4 La (La–F–La 104°). That count leaves out Zn and Ge.", "No lower state came from starting with parallel spins.", "It has no gap, as the valence and conduction bands overlap, by at least 0.38 eV.", "Its bands, in r²SCAN, touch or overlap only slightly, and that functional can close a real gap."]}, "run_times": {"relaxation_and_ground_state": ["The learned potential PET-MAD, first guess at the structure, which DFT may not use (8 atoms): 15 s on 4 vCPUs (AMD EPYC).", "r²SCAN single point, 5 runs (8 atoms): from 9 s (64 k-points, spin-polarised) to 15 s (576 k-points) on 4 vCPUs (AMD EPYC), summing to 54 s.", "r²SCAN relaxation (8 atoms, 294 k-points, 7 steps): 32 s on 4 vCPUs (AMD EPYC).", "r²SCAN single point with band energies, 3 runs (8 atoms, 294 k-points): from 11 s (bands at 18 k-points) to 17 s (bands at 160 k-points) on 4 vCPUs (AMD EPYC), summing to 42 s.", "r²SCAN single point with band energies (8 atoms, 294 k-points, bands at 456 k-points): 10 s on 16 vCPUs (AMD EPYC).", "Together these used 12 vCPU-minutes."]}}